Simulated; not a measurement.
{"material": "amorphous SiO₂/largely crystalline HfO₂ with an oxide layer of 75% Zr and 25% Ca", "family": "dipole layers between amorphous silica and largely crystalline hafnia", "design": {"dopant": "Zr", "codopant": "Ca", "share": 25}, "added_cations_1e14_per_cm2": {"Ca": 1.81, "Zr": 5.44}, "method": "Learned potentials made this structure. NEP89 quenched the two films, and PET-MAD relaxed them, and then, with every mass set to 25 u, melted the middle of the stack at 5000 K, held it at 3200 K for 4.5 ps, cooled it to 1400 K in 9 ps and then to 100 K, and relaxed it. r²SCAN at 500 eV (PAW, Γ point, dipole correction) then relaxed it for up to 12 steps, towards 0.12 eV/Å. Atoms tagged 0 stayed where the potentials put them, and those tagged 2 moved as one body. The undoped stacks' and crystalline oxides' values were calculated beforehand in the DFT code, with the same PAW files. A threshold shift is the vacuum step of a blank, which is the same stack with a layer of HfO₂, less this stack's.", "check_against_measurements": "This method missed its check: for six elements, differences between mean shifts were 0.32 V off, where 0.25 was allowed and predicting no change gives 0.44. That supports a large change's direction, and not its size. The other quantities are unchecked. No measured shift was compared for Ca. No measured shift was compared for Zr.", "limits": "There is no silicon channel, gate metal or fixed charge, and the layer was put at the interface by hand. The potentials have no explicit long-range electrostatics. PET-MAD's energies favour large dipoles more than r²SCAN's do, so it probably exaggerates differences between layers. The slab's free faces can set its gap. The melt's height is fixed by an assumed volume for each oxide, which the added thickness mostly repeats.", "note": "This is one small glass. Its step scatters from glass to glass by 0.6 to 1.2 V, depending on the layer, so only the mean of many is a prediction. A state's shares are as the DFT code divides it among the atoms, and another division would give other shares.", "zero_of_the_shifts": "The blank only adds HfO₂ to HfO₂, which should shift nothing, yet its vacuum step lies 0.26 ± 0.05 V from that of the stack with no layer, for an unknown cause. So the zero of these shifts is unsure by about that much, and those from the blank were mostly more negative than the measured ones.", "threshold_shift_of_all_cells_V": {"mean": -0.308, "standard_error": 0.065, "cells": 126, "mean_from_the_stack_with_no_layer": -0.053}, "r2SCAN": {"vacuum_step_hafnia_less_silica_eV": -0.344, "slab_gap_eV": 3.977, "highest_filled_state_shares": {"Si": 0.0, "O": 0.95, "Hf": 0.04, "Ca": 0.0, "Zr": 0.0}, "lowest_empty_state_shares": {"Si": 0.07, "O": 0.51, "Hf": 0.08, "Ca": 0.12, "Zr": 0.23}, "threshold_shift_V": -1.129, "largest_force_left_eV_per_angstrom": 1.162, "dopants": {"Ca": {"effective_coordination_number": 3.63, "oxygen_bond_angstrom": 2.263, "share_of_its_oxygens_on_Si": 0.78, "share_of_its_oxygens_on_Hf": 0.22}, "Zr": {"effective_coordination_number": 5.19, "oxygen_bond_angstrom": 2.069, "share_of_its_oxygens_on_Si": 0.31, "share_of_its_oxygens_on_Hf": 0.69}}, "Si_O_Si_bridges": 42, "oxygens_on_one_Si": 12, "O_O_bonds": 0}, "structure_from_the_learned_potentials": {"cell_angstrom": [10.5, 10.5, 29.0], "elements": "Si Si O O O O O Si O O Si O O O Si O O O Si O O Si Si O O O O Si O O O O Si O Si O Si O Si O O O O O Si O Si Si Si O O Si Si O O O O O O Si O O O O O Si O Si Si O Si O O O O Hf O Hf Hf Hf O O O O O O Hf Hf Hf O O O Hf Hf Hf O O O O O Hf O O O O Hf Hf O O Hf O Hf O O O Hf Hf O O O Hf Hf O O Hf O Hf Hf O Hf O Hf O O O O O O O O O O O O O Ca Zr O O Zr O Zr O O O Zr O Zr O O O O O O Ca Zr", "tags": "0001110101000000110010010001101100011110110111111000000001011011000101102221221221121121121221121121222211112222121212121211112221221111111122221111111111111111111111", "positions_angstrom": [[7.484, 8.54, 6.298], [7.099, 0.85, 6.287], [1.597, 6.34, 5.956], [3.926, 2.301, 13.198], [1.641, 6.426, 10.264], [6.164, 9.278, 11.829], [4.735, 9.194, 8.965], [1.792, 9.406, 11.733], [6.748, 2.186, 5.42], [8.383, 0.113, 11.656], [2.865, 2.581, 6.423], [6.34, 3.605, 7.531], [8.898, 7.745, 6.345], [1.711, 3.65, 5.986], [1.023, 4.974, 6.598], [5.766, 0.5, 7.186], [2.576, 5.559, 12.484], [4.398, 6.413, 10.829], [5.43, 6.338, 6.062], [4.28, 2.982, 5.783], [6.128, 1.5, 11.857], [6.027, 9.98, 8.437], [9.657, 0.68, 8.117], [10.114, 4.679, 10.039], [5.428, 6.012, 7.677], [2.886, 7.628, 7.913], [1.308, 4.886, 8.2], [2.952, 5.686, 10.887], [1.4, 7.988, 12.428], [9.919, 5.189, 6.406], [6.698, 0.261, 9.66], [8.83, 6.411, 16.482], [6.574, 5.019, 8.314], [10.076, 2.051, 8.911], [5.82, 3.424, 5.99], [1.5, 2.694, 10.327], [6.74, 0.135, 11.261], [5.227, 4.056, 11.927], [2.355, 7.021, 13.298], [6.456, 7.503, 5.632], [4.046, 2.064, 10.476], [6.35, 6.862, 17.741], [7.07, 8.876, 7.846], [2.57, 9.004, 10.348], [5.673, 5.495, 11.294], [6.576, 5.056, 9.943], [5.187, 6.975, 16.564], [4.814, 2.459, 11.875], [9.467, 9.597, 10.782], [3.097, 2.569, 8.023], [2.08, 8.963, 5.827], [1.762, 10.338, 6.657], [2.645, 7.499, 6.308], [8.332, 1.097, 7.307], [2.472, 10.2, 8.101], [7.482, 9.965, 5.486], [10.321, 6.966, 8.356], [0.368, 10.144, 11.41], [4.007, 6.961, 5.619], [0.571, 5.808, 9.258], [2.577, 10.334, 12.78], [2.395, 1.121, 5.902], [9.431, 10.032, 9.219], [3.271, 4.423, 9.952], [0.201, 0.15, 6.986], [9.241, 6.435, 7.235], [7.943, 5.784, 7.926], [10.408, 2.962, 10.218], [3.154, 8.936, 8.835], [9.138, 8.079, 10.997], [2.942, 2.879, 9.616], [5.884, 4.93, 5.334], [5.802, 4.02, 21.649], [5.804, 7.52, 21.643], [8.33, 0.526, 21.844], [5.581, 7.588, 19.58], [8.327, 7.525, 21.84], [4.546, 0.52, 23.227], [5.867, 0.413, 19.397], [9.795, 4.022, 23.239], [3.076, 7.517, 21.834], [8.293, 0.312, 15.026], [1.766, 3.841, 17.873], [0.555, 0.533, 21.645], [3.823, 7.678, 13.36], [6.872, 5.788, 20.036], [4.547, 4.018, 23.232], [8.387, 2.468, 18.411], [9.201, 10.144, 16.826], [5.836, 2.272, 23.606], [8.497, 2.811, 16.344], [0.551, 4.02, 21.656], [9.796, 7.523, 23.228], [0.618, 3.848, 19.579], [9.048, 1.586, 13.225], [3.396, 2.266, 23.661], [4.474, 9.313, 19.579], [9.589, 2.643, 11.548], [0.587, 9.275, 23.59], [9.984, 9.46, 18.693], [1.964, 9.271, 22.122], [0.554, 7.519, 21.645], [3.08, 0.523, 21.836], [3.397, 9.268, 23.648], [9.807, 2.147, 19.816], [0.38, 2.927, 16.078], [3.648, 2.194, 17.534], [1.793, 2.298, 20.09], [8.646, 5.778, 23.66], [9.799, 0.524, 23.23], [5.806, 0.53, 21.647], [1.96, 2.27, 22.135], [4.08, 7.634, 17.654], [5.835, 9.271, 23.594], [10.194, 8.791, 15.898], [7.212, 5.773, 22.132], [6.99, 1.808, 15.583], [8.327, 4.023, 21.852], [9.572, 4.208, 18.347], [3.397, 5.773, 23.658], [0.438, 7.694, 19.487], [7.214, 9.275, 22.131], [0.371, 4.763, 15.638], [4.312, 5.872, 19.661], [5.55, 4.003, 19.552], [7.046, 2.206, 20.001], [4.544, 7.518, 23.222], [1.959, 5.767, 22.134], [8.648, 9.274, 23.658], [0.641, 0.612, 19.438], [0.586, 5.775, 23.606], [7.212, 2.274, 22.137], [4.715, 0.352, 17.624], [7.542, 2.591, 13.85], [4.244, 4.067, 17.973], [0.039, 2.021, 14.345], [1.577, 5.744, 19.896], [5.038, 2.363, 15.929], [1.742, 9.3, 19.922], [6.947, 9.186, 19.969], [8.648, 2.273, 23.666], [5.835, 5.772, 23.599], [0.588, 2.27, 23.609], [3.076, 4.019, 21.85], [10.207, 1.278, 17.434], [3.768, 4.03, 14.693], [0.212, 6.819, 16.032], [5.166, 10.348, 14.277], [4.624, 2.124, 19.422], [5.516, 8.54, 13.586], [1.727, 6.754, 14.703], [2.995, 5.642, 18.152], [6.956, 3.965, 18.139], [9.282, 6.768, 19.362], [5.903, 7.768, 15.384], [3.194, 9.561, 17.864], [4.263, 5.739, 16.115], [8.12, 5.737, 18.162], [7.422, 0.696, 17.724], [2.875, 9.82, 15.894], [2.178, 0.784, 18.134], [6.59, 6.344, 12.276], [2.412, 2.311, 15.716], [1.364, 7.12, 17.724], [8.557, 6.096, 11.312], [3.33, 0.627, 14.472]]}, "structure_after_r2SCAN": {"cell_angstrom": [10.5, 10.5, 29.0], "elements": "Si Si O O O O O Si O O Si O O O Si O O O Si O O Si Si O O O O Si O O O O Si O Si O Si O Si O O O O O Si O Si Si Si O O Si Si O O O O O O Si O O O O O Si O Si Si O Si O O O O Hf O Hf Hf Hf O O O O O O Hf Hf Hf O O O Hf Hf Hf O O O O O Hf O O O O Hf Hf O O Hf O Hf O O O Hf Hf O O O Hf Hf O O Hf O Hf Hf O Hf O Hf O O O O O O O O O O O O O Ca Zr O O Zr O Zr O O O Zr O Zr O O O O O O Ca Zr", "tags": "0001110101000000110010010001101100011110110111111000000001011011000101102221221221121121121221121121222211112222121212121211112221221111111122221111111111111111111111", "positions_angstrom": [[7.484, 8.54, 6.298], [7.099, 0.85, 6.287], [1.597, 6.34, 5.956], [4.051, 2.217, 13.198], [1.705, 6.413, 10.224], [6.2, 9.172, 11.649], [4.735, 9.194, 8.965], [1.913, 9.349, 11.804], [6.748, 2.186, 5.42], [8.428, -0.066, 11.541], [2.865, 2.581, 6.423], [6.34, 3.605, 7.531], [8.898, 7.745, 6.345], [1.711, 3.65, 5.986], [1.023, 4.974, 6.598], [5.766, 0.5, 7.186], [2.745, 5.504, 12.357], [4.522, 6.398, 10.731], [5.43, 6.338, 6.062], [4.28, 2.982, 5.783], [6.164, 1.423, 11.782], [6.027, 9.98, 8.437], [9.657, 0.68, 8.117], [10.157, 4.657, 10.076], [5.428, 6.012, 7.677], [2.886, 7.628, 7.913], [1.308, 4.886, 8.2], [3.062, 5.687, 10.761], [1.606, 7.915, 12.536], [9.919, 5.189, 6.406], [6.754, 0.28, 9.601], [9.37, 5.548, 16.069], [6.574, 5.019, 8.314], [10.076, 2.051, 8.911], [5.82, 3.424, 5.99], [1.558, 2.724, 10.308], [6.785, 0.069, 11.197], [5.307, 4.017, 11.885], [2.674, 6.937, 13.242], [6.456, 7.503, 5.632], [4.088, 2.069, 10.463], [6.924, 6.126, 17.383], [7.07, 8.876, 7.846], [2.529, 8.971, 10.33], [5.751, 5.436, 11.238], [6.64, 4.979, 9.922], [5.681, 6.341, 16.291], [4.887, 2.414, 11.861], [9.565, 9.459, 10.748], [3.097, 2.569, 8.023], [2.08, 8.963, 5.827], [1.762, 10.338, 6.657], [2.645, 7.499, 6.308], [8.332, 1.097, 7.307], [2.472, 10.2, 8.101], [7.482, 9.965, 5.486], [10.321, 6.966, 8.356], [0.385, 10.028, 11.6], [4.007, 6.961, 5.619], [0.578, 5.812, 9.264], [2.831, 10.251, 12.737], [2.395, 1.121, 5.902], [9.577, 9.986, 9.214], [3.371, 4.435, 9.823], [0.201, 0.15, 6.986], [9.241, 6.435, 7.235], [7.943, 5.784, 7.926], [10.46, 2.931, 10.228], [3.154, 8.936, 8.835], [9.306, 7.918, 10.945], [2.999, 2.884, 9.602], [5.884, 4.93, 5.334], [6.393, 3.374, 21.37], [6.395, 6.874, 21.363], [8.92, -0.12, 21.564], [6.205, 6.944, 19.291], [8.918, 6.879, 21.561], [5.136, -0.126, 22.947], [6.376, -0.25, 19.182], [10.386, 3.376, 22.959], [3.666, 6.871, 21.554], [8.806, -0.388, 14.732], [2.332, 3.337, 17.678], [1.146, -0.113, 21.366], [4.122, 7.616, 13.189], [7.535, 5.164, 19.719], [5.138, 3.372, 22.952], [8.877, 1.699, 18.106], [9.632, 9.486, 16.539], [6.426, 1.626, 23.327], [8.838, 1.951, 16.069], [1.142, 3.374, 21.376], [10.386, 6.877, 22.948], [1.106, 3.263, 19.29], [9.446, 1.122, 13.109], [3.987, 1.62, 23.382], [5.031, 8.632, 19.385], [9.72, 2.51, 11.566], [1.178, 8.629, 23.31], [10.476, 8.754, 18.504], [2.555, 8.625, 21.843], [1.144, 6.873, 21.365], [3.67, -0.123, 21.556], [3.988, 8.622, 23.368], [10.324, 1.544, 19.537], [0.733, 2.389, 15.976], [4.072, 1.617, 17.434], [2.306, 1.72, 19.782], [9.237, 5.132, 23.38], [10.39, -0.122, 22.95], [6.397, -0.116, 21.368], [2.55, 1.624, 21.856], [4.706, 7.024, 17.474], [6.426, 8.625, 23.314], [10.619, 8.039, 15.736], [7.802, 5.127, 21.852], [7.222, 0.949, 15.295], [8.918, 3.377, 21.573], [10.192, 3.338, 17.742], [3.988, 5.127, 23.378], [0.968, 7.079, 19.257], [7.805, 8.629, 21.851], [1.27, 4.176, 15.288], [4.956, 5.244, 19.487], [6.121, 3.358, 19.306], [7.593, 1.524, 19.73], [5.135, 6.872, 22.942], [2.55, 5.121, 21.855], [9.239, 8.628, 23.379], [1.13, -0.03, 19.189], [1.177, 5.129, 23.326], [7.802, 1.628, 21.858], [5.2, -0.256, 17.498], [7.802, 1.898, 13.699], [4.816, 3.47, 17.769], [0.431, 1.663, 14.176], [2.217, 5.106, 19.687], [5.3, 1.592, 15.768], [2.304, 8.653, 19.653], [7.535, 8.523, 19.682], [9.238, 1.627, 23.386], [6.426, 5.126, 23.319], [1.178, 1.624, 23.329], [3.667, 3.373, 21.57], [10.695, 0.549, 17.204], [3.289, 3.942, 14.521], [0.756, 6.158, 15.95], [5.814, 10.11, 14.238], [5.153, 1.521, 19.246], [5.894, 8.254, 13.425], [2.284, 6.448, 14.668], [3.591, 5.056, 18.018], [7.525, 3.26, 17.881], [10.125, 5.718, 18.892], [6.286, 7.273, 15.14], [3.72, 8.917, 17.675], [4.666, 5.165, 15.873], [8.656, 4.964, 17.794], [7.894, -0.099, 17.491], [3.46, 9.362, 15.696], [2.664, 0.122, 17.935], [6.709, 6.287, 12.215], [2.717, 1.733, 15.666], [2.005, 6.602, 17.555], [8.78, 5.964, 11.529], [3.808, 0.38, 14.461]]}, "run_times": ["melt and quench of 2 cells with the learned potential PET-MAD, 64 runs (166 atoms): 1,982 to 6,646 s each on 4 vCPUs (AMD EPYC, Intel Xeon).", "r²SCAN relaxation, 126 runs (166 atoms): 110 to 870 s each on 16 vCPUs (AMD EPYC, Intel Xeon).", "HSE06 single point, 4 runs (166 atoms): 451 to 991 s each on 16 vCPUs (AMD EPYC, Intel Xeon)."]}